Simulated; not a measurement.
{"formula": "Ca2LaUO6", "space_group": "Pc", "property": "band gap", "method": {"name": "HSE06, without phonons or spin–orbit coupling", "program": "dft", "known_error": "We have no test on such magnets, and in our tests on four magnetic dioxides of actinides HSE06 missed the measured gap by 0.3 eV on average."}, "notes": ["Spin–orbit coupling, which is left out, splits a partly filled f shell, and may change this gap markedly.", "Coordinates of k are in the reciprocal axes of the conventional cell.", "The remaining notes are on the crystal's structure and ground state.", "The ground state's moments on uranium are the spins alone, without the orbital moments that spin–orbit coupling brings. The real moments on uranium, and their order, may be quite different, or they may vanish.", "r²SCAN+U can choose the wrong magnetic order, or give one to a crystal that really has none."], "caution": "The crystal's structure or ground state is in some doubt; see the notes after the results.", "values": {"band_gap_eV": 3.99, "gap_type": "direct", "valence_top_at": "zone-boundary point k = (0.5, 0, 0)", "conduction_bottom_at": "zone-boundary point k = (0.5, 0, 0)", "least_direct_gap_eV": 3.99, "band_gap_with_spin_orbit_eV": null, "sizes_of_the_largest_moments_within_atomic_spheres_μB": {"U": 0.86}}, "structure": {"cell": {"a": 5.825, "b": 6.042, "c": 10.254, "beta": 124.15}, "sites": [["Ca", "2a", 0, 0.2007, 0], ["Ca", "2a", 0.2276, 0.2476, 0.744], ["La", "2a", 0.4582, 0.3048, 0.489], ["U", "2a", 0.7267, 0.246, 0.2423], ["O", "2a", 0.0872, 0.0677, 0.3031], ["O", "2a", 0.3715, 0.4304, 0.1848], ["O", "2a", 0.4655, 0.045, 0.664], ["O", "2a", 0.6215, 0.3125, 0.0061], ["O", "2a", 0.8348, 0.1806, 0.4803], ["O", "2a", 0.9886, 0.4616, 0.8219]], "relaxed_in": "r²SCAN+U (U = 1 eV on uranium)", "starting_structure": "a guess, made by putting other elements into another crystal's structure, and relaxing or resizing it with learned potentials"}, "ground_state": {"method": "r²SCAN+U", "program": "dft", "energy_above_hull_meV_per_atom": 13, "band_gap_eV": 2.72, "band_gap_with_spin_orbit_eV": 2.49, "magnetic_order": "ferromagnetic", "kind_of_order_is_decided_in_this_method": false}, "notes_on_the_results": {"notes": ["Both edges belong to the majority spin.", "The valence bands are as high at Γ, to within 0.01 eV.", "HSE06 with spin–orbit coupling isn't set up here for magnets. The change that the coupling makes in r²SCAN+U would leave a gap of 3.76 eV, but what it does to this partly filled shell there needn't hold in HSE06.", "The remaining notes are on the crystal's structure and ground state.", "The magnetic order is undecided, since the lowest states are too close to rank with confidence.", "The gap depends on the order: in r²SCAN+U and on the same k-points, another state, with opposed spins and no net moment, has a gap that is 0.10 eV wider."]}, "run_times": {"this_property": ["HSE06 single point with band energies, 2 runs (20 atoms, 24 k-points, bands at 7 k-points, spin-polarised): 8.2 to 11 min each on 16 vCPUs (Intel Xeon).", "PBEsol+U single point, 2 runs (20 atoms, 8 k-points, spin-polarised): 16 to 35 s each on 4 vCPUs (Intel Xeon).", "PBEsol+U search for the lowest filling of the orbitals (20 atoms, 8 k-points, spin-polarised, light settings): 3.2 min on 4 vCPUs (Intel Xeon).", "Together these used 5.4 vCPU-hours."]}}